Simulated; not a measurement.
{"formula": "CsOH·3H2O", "space_group": "P2_1/c", "property": "point defect", "of": {"defect": "interstitial Cu"}, "method": {"name": "HSE06 supercell at one k-point, with the atoms held where r²SCAN+rVV10 left them after a search in PBEsol, and corrected for its size", "program": "VASP 6.6.1, with our DFT code for the band gap and the permittivities, and pydefect 0.10.1 for the correction", "known_error": "Twelve levels of V to Ni in five semiconductors, none an oxide or halide, lay 0.2 eV too near the valence band on average and up to 0.75."}, "notes": ["Charges from +3 to −1 were calculated, in a supercell of 96 atoms whose images lie 10.4 Å apart. There, at one mean-value k-point, away from Γ, VASP relaxed 16 defect structures with PBEsol, and then, with r²SCAN+rVV10, the best at each charge that the defect held. A relaxation stops, often at its first step in the second functional, once it is predicted to gain under 4 meV more in the first or 8 meV in the second, and that gain is counted. One that runs out of steps may have up to 50 meV left. The size correction (after Kumagai and Oba) uses a static permittivity of 6.7 to 7.7 by axis.", "VASP then ran HSE06 on five of the defect's structures and on the perfect cell, with the atoms held. Those are the states that were stable in r²SCAN or might become so, with any other spin that lay lowest in PBEsol but that neither of the two could hold, and the hybrid hasn't tested any other charge. The valence-band top is the perfect cell's highest level, moved by r²SCAN's step from its k-point to the true top, and the gap of 6.5 eV is HSE06's by our DFT code.", "Where Cu has a partly filled d or f shell, its levels are less sure, since its structures and spins come from semilocal functionals, and a hybrid too can misplace such a shell.", "No charge more positive than +3 was calculated, though it may reach one, so a level may be missing. Each charge's spin was chosen at a k-point that splits degenerate levels, and in PBEsol unless another came close there, so a higher one may be the true one. Only its likeliest places were calculated, so a lower one may have been missed. Only the nearest neighbours are listed, so longer bonds may be left out.", "The remaining notes are on the crystal's structure and ground state.", "The gap in r²SCAN+rVV10 is typically 20 to 30% too narrow, by our tests."], "caution": "Some of these results are doubtful; see the notes after them.", "structure": {"cell": {"a": 8.597, "b": 5.923, "c": 12.125, "beta": 127.78}, "sites": [["Cs", "4e", 0.1822, 0.1578, 0.2428], ["O", "4e", 0.002, 0.7067, 0.0973], ["O", "4e", 0.2696, 0.6281, 0.4361], ["O", "4e", 0.3042, 0.5345, 0.111], ["O", "4e", 0.4957, 0.1831, 0.1369], ["H", "4e", 0.1129, 0.1207, 0.4807], ["H", "4e", 0.1152, 0.6448, 0.1048], ["H", "4e", 0.3013, 0.6491, 0.0518], ["H", "4e", 0.3419, 0.5129, 0.5102], ["H", "4e", 0.3532, 0.6577, 0.4073], ["H", "4e", 0.4294, 0.6295, 0.263], ["H", "4e", 0.4235, 0.1724, 0.6268]], "relaxed_in": "r²SCAN+rVV10", "starting_structure": "a measured one from the Crystallography Open Database"}, "values": {"host_band_gap_eV": 6.51, "stable_charges": [3, 2, 1, -1], "further_charges_may_be_stable": true, "transition_levels": [{"charges": "+3/+2", "above_valence_band_eV": 1.26, "below_conduction_band_eV": 5.25}, {"charges": "+2/+1", "above_valence_band_eV": 2.88, "below_conduction_band_eV": 3.63}, {"charges": "+1/-1", "above_valence_band_eV": 5.3, "below_conduction_band_eV": 1.21}]}, "ground_state": {"method": "r²SCAN+rVV10", "program": "our DFT code", "energy_above_hull_meV_per_atom": 0, "magnetic_order": "none"}, "notes_on_the_results": {"notes": ["As the Fermi level rises through the gap, the defect's charge goes from +3 to +2, then +1, then −1. (+3/+2) lies 1.26 eV above the valence-band top and 5.25 eV below the conduction-band bottom. (+2/+1) lies 2.88 eV above the valence-band top and 3.63 eV below the conduction-band bottom. (+1/−1) lies 5.30 eV above the valence-band top and 1.21 eV below the conduction-band bottom. It takes more than one electron at once (negative U), and there the charge 0 lies 0.36 eV higher.", "Counting from the valence-band top, the study from r²SCAN+rVV10's energies, in the same gap, has (+3/+2) at 1.63 eV; (+2/+1) at 2.76 eV; (+1/−1) at 5.19 eV.", "At a charge of +1, it has 2 O at 1.82 Å and 1 H at 2.21 Å, and one H atom has moved 1.1 Å away from it. At a charge of +2, with one unpaired electron and 71% of the atoms' spin on one Cu, it has 4 O at 1.90 to 2.00 Å and 1 H at 2.23 Å, and one O atom has moved 1.7 Å towards it. At a charge of −1, it has 3 H at 1.94 to 2.34 Å, and one O atom has moved 1.1 Å away from it. At a charge of +3, it has 4 O at 1.79 to 1.85 Å and 1 H at 2.12 Å, and one O atom has moved 1.7 Å towards it.", "In the study in r²SCAN, the last hole at a charge of +3 is bound hardly more deeply, if at all, than one that traps itself in the perfect crystal, which gains 1.72 eV with its self-interaction avoided. So it may belong or pass to the host, and that charge may not be stable. HSE06 often makes so wide a gap too narrow, by a few tenths of an eV or, in the widest, by over 2 eV, so levels may lie further from one edge or both than is given, and one just inside the true gap may be missed.", "The remaining notes are on the crystal's structure and ground state.", "Its volume ends 6% smaller than in the measured structure from which it began. The calculation leaves out thermal and zero-point expansion."]}, "run_times": {"this_property": ["Our DFT code, r²SCAN single point, 2 runs (48 atoms): 7 s (24 k-points) and 13 s (80 k-points) on 16 vCPUs (AMD EPYC).", "Our DFT code, r²SCAN single point with band energies, 2 runs (48 atoms, 24 k-points): 8 s (bands at 21 k-points) and 16 s (bands at 72 k-points) on 16 vCPUs (AMD EPYC).", "Our DFT code, HSE06 single point with band energies (48 atoms, 12 k-points, bands at 2 k-points): 1.9 min on 16 vCPUs (AMD EPYC).", "Our DFT code, r²SCAN single point with band energies (48 atoms, 48 k-points, bands at 4 k-points): 9 s on 16 vCPUs (AMD EPYC).", "Our DFT code, r²SCAN DFPT Γ-point phonons, permittivity and Born charges with their ground state (48 atoms, 24 k-points, further k-points of its own for the field's response): 74 s on 16 vCPUs (AMD EPYC).", "pydefect, finite-size charge corrections, 22 runs: 2 to 3 s each on 4 vCPUs, summing to 54 s.", "Its runs, timed or not, include those on the perfect crystal, and the semilocal search for the defect's structures."]}}